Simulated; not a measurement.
{"formula": "TlDySe2", "space_group": "R-3m", "property": "electronic permittivity and Born charges", "method": {"name": "HSE06 perturbation theory, with the ions held, on the structure from r²SCAN+rVV10", "program": "our DFT code", "known_error": "In our tests of HSE06 on 19 crystals without moments, the electronic permittivity was typically 2% from the measured one, and at worst 35% too low, but no tested crystal had 4f in the core."}, "notes": ["The indices and the reflectance, at normal incidence, hold well below the gap and above the vibrations, and the polarisability is by Clausius and Mossotti's relation. A single permittivity is a mean over directions, and the single index and the reflectance follow from the mean electronic permittivity. The principal indices are listed lowest first, and the birefringence is their spread.", "Tensors have x along a and y in the plane of a and b, and a Born tensor is that of the atom at its site's listed position, with a row for each direction of the field.", "The structure's stability wasn't tested in HSE06.", "The values leave out spin–orbit coupling.", "The remaining notes are on the crystal's structure and ground state.", "Dy is calculated as trivalent, with its 4f electrons held in the core, so their moment and levels are left out. Its PAW file is pslibrary's, regenerated with an added f projector that was set by agreement with VASP.", "The gap in r²SCAN+rVV10 is typically 20 to 30% too narrow, by our tests.", "The ground state's values with spin–orbit coupling are our DFT code's without it, plus the changes that VASP finds in r²SCAN, since our DFT code can't add it with our PAW files that hold 4f electrons in the core."], "caution": "Some of these results are doubtful; see the notes after them.", "structure": {"cell": {"a": 4.127, "c": 23.085}, "sites": [["Tl", "3a", 0, 0, 0], ["Dy", "3b", 0, 0, 0.5], ["Se", "6c", 0, 0, 0.2353]], "relaxed_in": "r²SCAN+rVV10", "starting_structure": "a calculated one from the Materials Project"}, "values": {"electronic_permittivity": 7.26, "refractive_index": 2.69, "principal_refractive_indices": [2.649, 2.649, 2.783], "birefringence": 0.134, "reflectance_below_the_gap": 0.21, "electronic_polarisability_Å3_per_formula_unit": 18.3, "electronic_permittivity_tensor": [[7.02, 0, 0], [0, 7.02, 0], [0, 0, 7.74]], "born_charges_e": [{"site": "Tl", "mean": 2.18, "tensor": [[1.68, 0, 0], [0, 1.68, 0], [0, 0, 3.18]]}, {"site": "Dy", "mean": 3.72, "tensor": [[4.19, 0, 0], [0, 4.19, 0], [0, 0, 2.77]]}, {"site": "Se", "mean": -2.95, "tensor": [[-2.94, 0, 0], [0, -2.94, 0], [0, 0, -2.98]]}]}, "ground_state": {"method": "r²SCAN+rVV10", "program": "our DFT code", "energy_above_hull_meV_per_atom": 0, "magnetic_order_without_4f_moments": "none"}, "notes_on_the_results": {"notes": ["The field's first k-mesh was too coarse, so HSE06's response is from a finer one.", "Where the gap without exact exchange is narrow or closed, as it is here, HSE06's electronic permittivity can be far off."]}, "run_times": {"this_property": ["Our DFT code, HSE06 single point (4 atoms, 49 k-points): 18 s on 16 vCPUs (AMD EPYC).", "Our DFT code, HSE06 DFPT permittivity and Born charges with their ground state (4 atoms, 49 k-points): 6.8 min on 16 vCPUs (AMD EPYC).", "Our DFT code, HSE06 DFPT permittivity and Born charges with their ground state (4 atoms, 196 k-points, 256-point k-mesh for the field's response in a reduced basis, 2,376-point k-mesh for the sum of the electric susceptibility, 3×3×3 k-mesh for the exact exchange in that response): 20 min on 32 vCPUs (Intel Xeon).", "Our DFT code, r²SCAN DFPT permittivity and Born charges with their ground state, 2 runs (4 atoms): 34 s (49 k-points) and 4.0 min (196 k-points, 256-point k-mesh for the field's response in a reduced basis, 2,376-point k-mesh for the sum of the electric susceptibility) on 4 vCPUs.", "Together these used 13 vCPU-hours."]}}